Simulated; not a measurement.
{"what": "The passage of one Si atom through graphene with a six-atom hole (one ring) whose 6 rim atoms are replaced by O.", "series": ["Non-metal atoms through graphene with a six-atom hole (one ring) whose 6 rim atoms are replaced by O (the atom changes)", "Si atoms through openings in graphene (the opening changes)"], "method": "Plane-wave PAW DFT in VASP 6.6.1, with Gaussian smearing of 0.05 eV, and a correction of the energy for the cell's dipole. Structures, and every value that names no other method, are from r²SCAN+rVV10 on a shifted 2×2 k-mesh, at its own lattice constant. Structures, paths and vibrations are on quicker settings (450 eV, coarser grids and softer datasets), and the values under energies are single points at 500 eV. At each minimum and top the next lower total moment was tried too. So was the next higher, if the free guest and the empty sheet have that much, if moments were opposed, or if the gap for turning a spin was under 1.2 eV. Where a low-lying state had two or more unpaired electrons on separate atoms, one start with those opposed was tried as well. The values of HSE06+D3(BJ), rev-vdW-DF2, RPBE+D3(0) are single points at those structures, from r²SCAN+rVV10's lowest spin state and any of another total within 0.4 eV, and not their own minima or saddles. D3 is added by the library dftd3, with no three-body term. Each value under energies includes the change that r²SCAN+rVV10 gave on a shifted 4×4 k-mesh. The periodic cell is neutral, with one guest, and the sheet free-standing, with no substrate or field. Spin is collinear, with no spin–orbit coupling. Energies are static, with no zero-point or thermal terms, except where they say so.", "search": "The learned potential PET-MAD-S 1.6 proposed the structures: it dropped the atom on up to ten spots of each face (or of one, where they're alike) and put it at 16 random places in the sheet, all within 3.4 Å of the defect's middle, and relaxed 1 way through, of which 1 had its minima relaxed in DFT. The minima and tops given here were then relaxed in r²SCAN+rVV10, with every atom free and the cell fixed, by our own optimiser. A hop's images were roughly relaxed across it, each with a spring to its proposed place, and its saddle was then converged with no spring. A saddle's order was tested only in the guest's own vibrations. The atom was also dropped into the widest channel in r²SCAN+rVV10 itself, and straight over the potential's best landing if that lay within the sheet and no other drop had reached it. The potential disfavours an unbonded atom, so DFT also followed the way straight through the widest channel. The path is the lowest over all those hops, which may be joined through copies by symmetry. Hops that looked far lower than the highest weren't climbed. No path was tried on which the atom stays behind in place of one of the sheet's, or carries one away, so a lower route may exist.", "lab_check": "This kind missed its only measured barrier: r²SCAN+rVV10 gives 4.2 eV for H through flat graphene, four times the 1.0 eV that one lab infers for it (Sun et al., arXiv:1912.09220), perhaps of another process. H's binding to graphene is within 3% of a value inferred from its lifetime on graphite, and Si's bond in graphene's vacancy within 4% of its imaged length. Six of seven observed sites or moments are right. The exception is H on h-BN, which is seen on B in a thin film, and here rests unbonded. Nothing is checked for the chalcogenides, or for a barrier at a defect.", "known_errors": "The search can miss a lower path or minimum. Two random cases that were searched again, harder and from another seed, gave the same within 1 meV, which is too few to say how often. The cell's size is still untested for atoms. The other functionals are at the main one's lattice constant, so part of their spread is strain. In graphene and h-BN, RPBE gains about 0.8 eV for each Å by which the sheet's bonds lengthen in all, which can be most of a low barrier, and rev-vdW-DF2 a third of that. ", "definitions": "A minimum counts if the guest has pulled none of the sheet's atoms from its place and lies within 4.2 Å of the defect's axis, or else only where no other was found. A landing is the lowest such one that an atom dropped from that side relaxed into, which can lie within the sheet, or any lower one on the paths at over 0.5 Å from the middle on that side, if the way from there has the same top. A barrier is the path's top over that landing, so it leaves out the energy to get away again afterwards. The binding energy is the free atom's and the empty sheet's, less that of the deepest minimum that counts, which needn't lie on the path. A height is over the sheet's middle plane, as that lies about the atom. ", "empty_sheet": {"cell": "C60O6", "lattice_constant_A": 2.456, "faces_are_alike": true, "widest_straight_channel_radius_to_the_nuclei_A": 2.82, "buckling_A": 0.0, "cell_moment_muB": 0, "about": "It was relaxed from the lowest form that an earlier search, in our DFT code, had found from starts near the plain cut. One whose atoms have hopped to other sites could be lower.", "largest_move_as_the_opening_relaxed_A": 0.04}, "free_atom_moment_muB": {"r²SCAN+rVV10": 2.0, "HSE06+D3(BJ)": 2.0, "rev-vdW-DF2": 2.0, "RPBE+D3(0)": 2.0}, "outcome": "There is no barrier to give, as no path gave a reliable top.", "energies": {"binding_energy_eV": {"r²SCAN+rVV10": 2.78, "HSE06+D3(BJ)": 2.78, "rev-vdW-DF2": 2.78, "RPBE+D3(0)": 2.49}, "deepest_minimum_over_an_adatom_on_the_perfect_sheet_eV": {"r²SCAN+rVV10": -2.22, "HSE06+D3(BJ)": -2.24, "rev-vdW-DF2": -2.1, "RPBE+D3(0)": -2.06}}, "agreement": {"binding_energy": "The 4 functionals span 0.29 eV (10% of r²SCAN+rVV10's value), and agree on the sign."}, "landing_from_above": {"height_A": 0.83, "nearest_neighbours_A": {"O": [1.75], "C": [1.89]}, "moment_in_the_guest's_paw_sphere_muB": 0.0, "guest_bader_charge_e": 1.49, "largest_move_of_a_sheet_atom_A": 1.22, "sheet_bonds_opened": ["C–O from 1.39 to 2.47 Å"], "cell_moment_muB": 0}, "deepest_minimum": {"height_A": -1.19, "nearest_neighbours_A": {"O": [1.65], "C": [1.88]}, "moment_in_the_guest's_paw_sphere_muB": 0.0, "guest_bader_charge_e": 1.52, "largest_move_of_a_sheet_atom_A": 1.93, "sheet_bonds_opened": ["C–O from 1.39 to 2.65 Å"], "cell_moment_muB": 0}, "held_in_the_widest_channel": {"about": "In r²SCAN+rVV10 on the quicker settings, with the atom held at the height at which that is narrowest, and all else roughly relaxed on a spring. It needn't be a minimum or a saddle.", "over_the_free_atom_eV": -0.04}, "structures": {"about": "Cartesian positions in Å, from r²SCAN+rVV10, of the guest and then of 24 of the sheet's atoms about its way.", "cell": [[14.737, 0.0, 0.0], [-7.368, 12.762, 0.0], [0.0, 0.0, 14.0]], "empty": ["C -1.21 3.51 0.00", "O 0.00 2.82 0.00", "C 2.43 -2.81 0.00", "O 2.45 -1.41 0.00", "O 2.45 1.41 0.00", "C 3.65 0.70 0.00", "C 1.21 3.51 0.00", "C 2.43 2.81 0.00", "C 3.65 -0.70 0.00", "C -4.90 -2.83 0.00", "C -3.66 -3.53 0.00", "C -4.89 -1.40 0.00", "C -4.89 1.40 0.00", "C -3.65 0.70 0.00", "C -1.23 -4.94 0.00", "C -2.43 -2.81 0.00", "C -1.21 -3.51 0.00", "C -3.65 -0.70 0.00", "O -2.45 -1.41 0.00", "O -2.45 1.41 0.00", "C -3.66 3.53 0.00", "C -2.43 2.81 0.00", "O 0.00 -2.82 0.00", "C 1.21 -3.51 0.00"], "landing_from_above": ["Si -1.87 -1.07 0.46", "C -1.23 3.53 0.18", "O -0.02 2.84 0.16", "C 2.44 -2.82 -0.17", "O 2.44 -1.43 -0.19", "O 2.42 1.41 0.01", "C 3.62 0.70 -0.01", "C 1.20 3.52 0.09", "C 2.41 2.80 0.04", "C 3.63 -0.71 -0.08", "C -4.85 -2.78 -0.05", "C -3.63 -3.52 -0.24", "C -4.87 -1.35 0.17", "C -4.96 1.47 0.25", "C -3.76 0.78 0.38", "C -1.20 -5.01 -0.14", "C -2.34 -2.92 -0.56", "C -1.15 -3.64 -0.37", "C -3.69 -0.59 0.44", "O -2.16 -1.69 -1.15", "O -2.52 1.47 0.39", "C -3.68 3.57 0.21", "C -2.46 2.85 0.27", "O 0.03 -2.95 -0.51", "C 1.24 -3.56 -0.25"], "deepest_minimum": ["Si -2.30 -0.48 -1.56", "C -1.23 3.54 0.16", "O -0.03 2.85 0.11", "C 2.43 -2.81 -0.09", "O 2.44 -1.41 -0.14", "O 2.43 1.41 0.07", "C 3.63 0.71 0.04", "C 1.20 3.52 0.10", "C 2.41 2.81 0.10", "C 3.64 -0.70 -0.04", "C -4.85 -2.79 -0.38", "C -3.63 -3.57 -0.45", "C -4.85 -1.34 -0.25", "C -4.95 1.48 0.27", "C -3.73 0.80 0.15", "C -1.22 -4.99 0.03", "C -2.34 -3.05 -0.81", "C -1.18 -3.63 -0.32", "C -3.64 -0.53 -0.25", "O -2.18 -2.12 -1.78", "O -2.51 1.48 0.24", "C -3.68 3.58 0.28", "C -2.46 2.86 0.22", "O 0.01 -2.92 -0.40", "C 1.22 -3.53 -0.14"]}, "run_times": ["r²SCAN+rVV10 relaxations of the perfect sheet's unit in VASP, at eight lattice constants (2 atoms): 292 s on 8 vCPUs (AMD EPYC).", "r²SCAN+rVV10 relaxation in VASP, with any trials of other spin states, 8 runs (66 to 67 atoms): 544 to 17,148 s each on 16 vCPUs (AMD EPYC).", "a search for resting places and paths, by the learned potential PET-MAD-S 1.6 (67 atoms): 536 s on 8 vCPUs (Intel Xeon).", "r²SCAN+rVV10 relaxation of one image across its path, in VASP, 65 runs (67 atoms): 794 to 10,150 s each on 16 vCPUs (AMD EPYC, Intel Xeon).", "r²SCAN+rVV10 search for the lowest crossing of two spin states, in VASP, 6 runs (67 atoms): 5,007 to 16,766 s each on 16 vCPUs (AMD EPYC, Intel Xeon).", "r²SCAN+rVV10 search for a saddle in VASP, which didn't settle (67 atoms): 23,316 s on 16 vCPUs (AMD EPYC).", "r²SCAN+rVV10 search for a saddle in VASP, with the guest's vibrations and any trials of other spin states there, 2 runs (67 atoms): 8,009 to 15,792 s each on 16 vCPUs (AMD EPYC).", "single points in VASP, with any trials of other spin states, by r²SCAN+rVV10, rev-vdW-DF2, RPBE+D3(0), 4 runs (66 to 67 atoms): 2,959 to 10,825 s each on 16 vCPUs (AMD EPYC, Intel Xeon).", "single points in VASP, with any trials of other spin states, by r²SCAN+rVV10, HSE06+D3(BJ), 4 runs (66 to 67 atoms): 1,606 to 6,960 s each on 32 vCPUs (AMD EPYC, Intel Xeon).", "single points in VASP, with any trials of other spin states, by r²SCAN+rVV10 (66 atoms): 2,029 s on 16 vCPUs (Intel Xeon).", "the guest's vibrations by finite differences, in r²SCAN+rVV10, in VASP (67 atoms): 803 s on 16 vCPUs (AMD EPYC).", "single points in VASP, with any trials of other spin states, by r²SCAN+rVV10, rev-vdW-DF2, RPBE+D3(0) (1 atoms): 624 s on 8 vCPUs (AMD EPYC).", "single points in VASP, with any trials of other spin states, by r²SCAN+rVV10, HSE06+D3(BJ) (1 atoms): 360 s on 8 vCPUs (AMD EPYC).", "single points in VASP, with any trials of other spin states, by r²SCAN+rVV10 (1 atoms): 328 s on 8 vCPUs (AMD EPYC)."]}